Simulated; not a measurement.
{"formula": "Ni4Pt3", "space_group": "I4/mmm", "property": "optical response and colour of a metal", "method": {"name": "r²SCAN", "program": "dft", "known_error": "In our tests on 21 metals, its reflectance near 633 nm missed the measured one by 4 percentage points in the median, but by 19 to 28 in copper, TiN and AuAl₂, and in an earlier test by 38 in VN."}, "notes": ["The spectrum is that of independent particles, without local fields or spin–orbit coupling. The free electrons' damping isn't calculated, but taken as 0.1 eV. The transitions between bands are smeared by 0.1 eV, and their lifetimes, which would smooth peaks and dips, are left out.", "A reflectance is a flat surface's at normal incidence, and the colour is that of its mirror reflection in daylight. They and ε are means over polarisations. The film is free-standing and has that mean ε, and the sunlight is AM1.5G. The sphere is far smaller than the wavelength, and a value for a range is a mean over photon energy.", "These are the figures of the magnetic order that is given, and can change much with that order. The plasma energy and colour can be far off if the moments are false.", "The lowest plasmon is taken as the first energy at which ε₁ rises through zero with an ε₂ under 2, or under 5 if that zero is sharp.", "The remaining notes are on the crystal's structure and ground state.", "r²SCAN can give a metal moments that are too large, or that the real one lacks, and can choose the wrong order."], "caution": "The crystal's structure or ground state is in some doubt; see the notes after the results.", "structure": {"cell": {"a": 2.697, "c": 24.522}, "sites": [["Ni", "4e", 0, 0, 0.1348], ["Ni", "4e", 0, 0, 0.4265], ["Pt", "2a", 0, 0, 0], ["Pt", "4e", 0, 0, 0.293]], "relaxed_in": "r²SCAN", "starting_structure": "a calculated one from the Alexandria database"}, "values": {"unscreened_plasma_energy_of_free_electrons_eV": 6.46, "least_unscreened_plasma_energy_over_polarisations_eV": 5.4, "polarisation_of_plasmon_and_onset": "across c", "lowest_plasmon_eV": null, "interband_onset_eV": null, "reflectance_percent": {"450 nm": 63, "550 nm": 68, "633 nm": 73, "650 nm": 74}, "permittivity_at_633_nm": {"ε1": -16, "ε2": 19}, "interband_ε2": {"0.5 eV": 113, "0.75 eV": 58, "1 eV": 43, "1.25 eV": 35, "1.5 eV": 30, "2 eV": 18, "3 eV": 12, "5 eV": 5.3}, "plasmonic_quality_−ε1/ε2_at_633_nm": 0.89, "colour_CIELAB": {"L*": 86, "a*": 1, "b*": 4, "C*": 5}, "sunlight_absorbed_by_an_opaque_piece_percent": 25, "daylight_through_a_10_nm_film_percent": 22, "width_of_hyperbolic_range_eV": 0.0, "absorption_of_a_small_sphere_in_water_um2_per_um3": {"400 to 700 nm": 15, "700 to 1350 nm": 2.7}, "mean_interband_ε2_from_800_to_2500_nm": 50}, "ground_state": {"method": "r²SCAN", "program": "dft", "energy_above_hull_meV_per_atom": 59, "magnetic_order": "ferromagnetic", "kind_of_order_is_decided_in_this_method": false}, "notes_on_the_results": {"notes": ["The free electrons' plasma energy is 6.46 eV (6.9 across c and 5.4 along c). The plasmon is given for light polarised across c, where the crystal conducts best. That polarisation's ε₁ first rises through zero at 6.19 eV, but with an ε₂ of 4.4 that is too damped to count as a plasmon. With such a loss a zero counts only if its width is under a fifth of its energy, and this one's width is more than that energy. That polarisation has no plasmon up to 24 eV.", "For light polarised across c, the ε₂ of the transitions between bands is already over 1 at 0.3 eV, the lowest energy that is looked at, so no onset is given.", "At 633 nm, depending on the polarisation, it reflects 73% across c and 71% along c, a contrast of 2 points.", "The absorption of a small sphere of it in water has no strong, clear peak between 0.5 and 5 eV, but rises to 97 μm² per μm³ by 5 eV. The sphere's plasmon needs ε₁ near −3.5 and a small ε₂.", "From 6.19 eV to 6.54 eV, ε₁ is negative for one polarisation and positive for another, and that is the widest of several such stretches. But to count as hyperbolic it has to be larger in size than ε₂ in both, and no such range is 0.05 eV wide. Within that stretch it comes nearest at 6.40 eV, where ε is 0.13 + 4.7i across c and −0.21 + 4.5i along c.", "The remaining notes are on the crystal's structure and ground state.", "Another structure of this formula, one from Alexandria in space group Immm, lies 53 meV per atom below the crystal.", "The magnetic order is undecided, since the lowest states are too close to rank with confidence."]}, "run_times": {"this_property": ["r²SCAN single point with independent-particle optics (7 atoms, 968 k-points, 132 bands, k·p interpolation between the k-points, spin-polarised): 4.0 min on 4 vCPUs (AMD EPYC)."]}}